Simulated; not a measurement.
{"material": "amorphous SiO₂/largely crystalline HfO₂ with an oxide layer of 50% Cs and 50% Sc", "family": "dipole layers between amorphous silica and largely crystalline hafnia", "design": {"dopant": "Cs", "codopant": "Sc", "share": 50}, "added_cations_1e14_per_cm2": {"Cs": 3.63, "Sc": 3.63}, "method": "Learned potentials made this structure. NEP89 quenched the two films, and PET-MAD relaxed them, and then, with every mass set to 25 u, melted the middle of the stack at 5000 K, held it at 3200 K for 4.5 ps, cooled it to 1400 K in 9 ps and then to 100 K, and relaxed it. r²SCAN at 500 eV (PAW, Γ point, dipole correction) then relaxed it for up to 12 steps, towards 0.12 eV/Å. Atoms tagged 0 stayed where the potentials put them, and those tagged 2 moved as one body. The undoped stacks' and crystalline oxides' values were calculated beforehand in the DFT code, with the same PAW files. A threshold shift is the vacuum step of a blank, which is the same stack with a layer of HfO₂, less this stack's.", "check_against_measurements": "This method missed its check: for six elements, differences between mean shifts were 0.32 V off, where 0.25 was allowed and predicting no change gives 0.44. That supports a large change's direction, and not its size. The other quantities are unchecked. No measured shift was compared for Cs. Measured with Sc alone, in other stacks: −0.05 V for a whole film of its oxide, with fixed charge taken out (Adachi et al., ECS Transactions 11(4), 157, 2007).", "limits": "There is no silicon channel, gate metal or fixed charge, and the layer was put at the interface by hand. The potentials have no explicit long-range electrostatics. PET-MAD's energies favour large dipoles more than r²SCAN's do, so it probably exaggerates differences between layers. The slab's free faces can set its gap. The melt's height is fixed by an assumed volume for each oxide, which the added thickness mostly repeats.", "note": "This is one small glass. Its step scatters from glass to glass by 0.6 to 1.2 V, depending on the layer, so only the mean of many is a prediction. A state's shares are as the DFT code divides it among the atoms, and another division would give other shares.", "zero_of_the_shifts": "The blank only adds HfO₂ to HfO₂, which should shift nothing, yet its vacuum step lies 0.26 ± 0.05 V from that of the stack with no layer, for an unknown cause. So the zero of these shifts is unsure by about that much, and those from the blank were mostly more negative than the measured ones.", "threshold_shift_of_all_cells_V": {"mean": -1.004, "standard_error": 0.094, "cells": 127, "mean_from_the_stack_with_no_layer": -0.738}, "r2SCAN": {"vacuum_step_hafnia_less_silica_eV": 0.053, "slab_gap_eV": 4.061, "highest_filled_state_shares": {"O": 0.96, "Si": 0.0, "Hf": 0.04, "Cs": 0.0, "Sc": 0.0}, "lowest_empty_state_shares": {"O": 0.7, "Si": 0.25, "Hf": 0.0, "Cs": 0.04, "Sc": 0.01}, "threshold_shift_V": -1.733, "largest_force_left_eV_per_angstrom": 0.077, "dopants": {"Cs": {"effective_coordination_number": 5.51, "oxygen_bond_angstrom": 3.105, "share_of_its_oxygens_on_Si": 0.61, "share_of_its_oxygens_on_Hf": 0.39}, "Sc": {"effective_coordination_number": 5.02, "oxygen_bond_angstrom": 2.091, "share_of_its_oxygens_on_Si": 0.31, "share_of_its_oxygens_on_Hf": 0.69}}, "Si_O_Si_bridges": 45, "oxygens_on_one_Si": 6, "O_O_bonds": 0}, "structure_from_the_learned_potentials": {"cell_angstrom": [10.5, 10.5, 30.0], "elements": "O O Si O O Si O Si Si O O O Si O O O O O O O O O O Si O O O O O Si Si O Si Si O O O O Si O O O O Si Si O Si Si Si O O Si Si O Si O O O Si O O O Si O Si O O Si O O O Si O O Hf O O O Hf O Hf O O O O O O Hf O O Hf O O O O O Hf O Hf O Hf O Hf O Hf Hf O Hf Hf Hf O Hf O O Hf O O Hf O Hf O Hf O O O O O O O O Hf Hf O Hf O O O O Hf O Hf O O O Cs Sc O O Cs O O O O Cs O Cs Sc Sc O Sc", "tags": "1011100100000111101111000110011001011110001000101000001011010010000110101212212112111221121111211222112222122221212121221122122111121112222112121111111111111111", "positions_angstrom": [[6.861, 7.356, 11.668], [4.267, 9.809, 9.03], [1.052, 0.903, 14.451], [8.707, 3.004, 14.611], [10.198, 1.142, 13.526], [1.011, 0.326, 6.983], [6.202, 9.382, 7.11], [7.08, 0.013, 12.097], [4.406, 6.244, 7.452], [1.91, 1.123, 5.882], [3.037, 5.492, 7.843], [6.726, 3.792, 5.422], [10.164, 8.204, 6.87], [1.073, 6.445, 10.247], [7.674, 0.788, 13.403], [1.355, 2.317, 15.21], [8.522, 2.754, 11.947], [7.624, 4.59, 7.84], [1.709, 9.53, 10.628], [5.932, 9.544, 12.678], [3.408, 6.339, 11.131], [3.234, 0.79, 10.806], [8.337, 10.475, 8.101], [10.288, 6.881, 9.412], [7.386, 8.302, 9.149], [2.162, 4.127, 9.688], [8.189, 9.566, 11.352], [5.408, 3.419, 7.704], [9.9, 5.67, 8.406], [2.537, 10.226, 11.893], [6.192, 7.918, 13.08], [10.489, 1.35, 7.689], [3.357, 1.663, 6.408], [2.12, 5.357, 10.781], [8.288, 2.269, 6.769], [1.81, 4.701, 12.261], [2.042, 7.053, 13.287], [1.892, 5.133, 15.096], [7.888, 8.096, 10.672], [9.252, 4.658, 5.918], [2.946, 2.609, 7.69], [0.332, 9.541, 6.257], [4.79, 7.07, 13.216], [2.288, 4.052, 8.018], [7.985, 3.82, 6.45], [8.599, 2.178, 9.404], [7.602, 2.485, 10.633], [4.647, 9.438, 7.489], [2.774, 10.258, 9.558], [0.233, 6.815, 6.235], [1.908, 10.267, 8.207], [6.268, 4.406, 8.693], [8.918, 1.454, 8.007], [4.84, 5.424, 6.086], [1.368, 5.594, 13.634], [10.433, 8.205, 8.485], [3.429, 8.958, 12.311], [6.597, 3.711, 10.144], [7.622, 9.087, 7.764], [9.21, 7.187, 10.578], [4.16, 0.255, 6.636], [5.475, 5.844, 8.66], [8.803, 1.992, 13.4], [4.175, 7.852, 7.242], [10.364, 5.351, 6.874], [8.543, 8.26, 6.711], [1.026, 4.237, 7.017], [3.404, 7.35, 12.441], [7.016, 7.811, 14.402], [4.233, 2.712, 5.492], [6.645, 1.208, 11.052], [5.255, 3.833, 6.107], [0.663, 5.805, 18.912], [6.66, 0.724, 24.517], [6.993, 2.492, 20.364], [6.663, 4.224, 24.527], [1.409, 0.722, 24.518], [8.591, 6.039, 18.733], [2.704, 9.465, 24.149], [0.548, 7.713, 17.249], [7.049, 6.006, 20.354], [9.43, 2.472, 22.758], [8.099, 0.692, 20.642], [0.652, 9.783, 18.821], [8.561, 2.416, 18.839], [9.102, 7.724, 24.57], [6.708, 5.971, 22.566], [4.315, 4.217, 19.181], [5.59, 4.207, 20.875], [6.705, 9.474, 22.56], [1.806, 5.949, 20.528], [2.862, 0.694, 20.741], [3.197, 5.986, 19.002], [8.125, 7.731, 20.531], [6.709, 2.48, 22.564], [5.668, 2.472, 18.841], [9.676, 4.233, 19.018], [1.457, 5.968, 22.566], [2.707, 2.468, 24.151], [6.661, 7.725, 24.519], [7.026, 9.428, 20.377], [10.129, 4.286, 17.032], [7.956, 9.471, 24.144], [4.177, 9.467, 22.758], [0.043, 0.722, 23.044], [7.957, 2.47, 24.148], [5.676, 9.461, 18.854], [7.957, 5.971, 24.151], [2.706, 5.966, 24.153], [0.042, 7.721, 23.045], [3.85, 7.718, 24.576], [4.295, 0.698, 19.203], [3.855, 4.216, 24.578], [3.28, 7.692, 17.125], [5.291, 7.718, 23.048], [2.892, 7.717, 20.726], [4.179, 5.968, 22.765], [9.622, 0.727, 19.286], [1.408, 7.718, 24.521], [0.046, 4.221, 23.048], [2.888, 4.224, 20.728], [1.779, 9.473, 20.504], [9.101, 0.718, 24.569], [9.428, 9.472, 22.752], [8.098, 4.253, 20.47], [3.849, 0.713, 24.571], [1.459, 2.478, 22.564], [5.691, 5.974, 18.841], [0.311, 4.13, 20.852], [5.584, 7.724, 20.863], [4.319, 7.714, 19.173], [5.296, 4.22, 23.052], [1.083, 10.205, 15.504], [1.741, 2.474, 20.516], [5.577, 0.726, 20.871], [4.182, 2.471, 22.764], [1.455, 9.469, 22.562], [9.105, 4.219, 24.572], [5.291, 0.718, 23.046], [0.331, 7.764, 20.743], [9.795, 7.711, 18.939], [1.412, 4.221, 24.526], [0.302, 0.758, 20.939], [9.429, 5.971, 22.762], [9.776, 8.307, 14.167], [1.965, 9.292, 17.177], [8.604, 9.485, 18.758], [3.244, 4.168, 17.27], [6.316, 10.235, 16.086], [3.174, 9.431, 18.997], [10.287, 5.434, 13.795], [2.108, 0.557, 13.193], [0.658, 2.314, 18.759], [6.906, 5.37, 16.118], [3.315, 0.735, 17.221], [4.176, 2.951, 12.945], [2.275, 2.426, 17.232], [2.058, 6.059, 17.162], [3.214, 2.455, 19.109], [10.43, 3.93, 15.222]]}, "structure_after_r2SCAN": {"cell_angstrom": [10.5, 10.5, 30.0], "elements": "O O Si O O Si O Si Si O O O Si O O O O O O O O O O Si O O O O O Si Si O Si Si O O O O Si O O O O Si Si O Si Si Si O O Si Si O Si O O O Si O O O Si O Si O O Si O O O Si O O Hf O O O Hf O Hf O O O O O O Hf O O Hf O O O O O Hf O Hf O Hf O Hf O Hf Hf O Hf Hf Hf O Hf O O Hf O O Hf O Hf O Hf O O O O O O O O Hf Hf O Hf O O O O Hf O Hf O O O Cs Sc O O Cs O O O O Cs O Cs Sc Sc O Sc", "tags": "1011100100000111101111000110011001011110001000101000001011010010000110101212212112111221121111211222112222122221212121221122122111121112222112121111111111111111", "positions_angstrom": [[6.858, 7.31, 11.643], [4.267, 9.809, 9.03], [0.965, 0.83, 14.335], [8.637, 2.925, 14.548], [10.124, 1.088, 13.406], [1.011, 0.326, 6.983], [6.202, 9.382, 7.11], [7.022, -0.018, 12.014], [4.406, 6.244, 7.452], [1.91, 1.123, 5.882], [3.037, 5.492, 7.843], [6.726, 3.792, 5.422], [10.164, 8.204, 6.87], [1.091, 6.444, 10.212], [7.583, 0.758, 13.327], [1.325, 2.242, 15.048], [8.462, 2.74, 11.913], [7.624, 4.59, 7.84], [1.709, 9.5, 10.599], [5.867, 9.506, 12.55], [3.417, 6.313, 11.077], [3.229, 0.77, 10.787], [8.337, 10.475, 8.101], [10.288, 6.881, 9.412], [7.386, 8.302, 9.149], [2.144, 4.105, 9.658], [8.176, 9.542, 11.33], [5.408, 3.419, 7.704], [9.9, 5.67, 8.406], [2.544, 10.198, 11.86], [6.16, 7.911, 13.028], [10.489, 1.35, 7.689], [3.357, 1.663, 6.408], [2.129, 5.335, 10.737], [8.288, 2.269, 6.769], [1.79, 4.655, 12.182], [2.016, 7.016, 13.204], [1.872, 5.015, 14.909], [7.881, 8.069, 10.665], [9.252, 4.658, 5.918], [2.946, 2.609, 7.69], [0.332, 9.541, 6.257], [4.779, 7.032, 13.174], [2.288, 4.052, 8.018], [7.985, 3.82, 6.45], [8.599, 2.178, 9.404], [7.558, 2.464, 10.601], [4.647, 9.438, 7.489], [2.774, 10.245, 9.554], [0.233, 6.815, 6.235], [1.908, 10.267, 8.207], [6.268, 4.406, 8.693], [8.918, 1.454, 8.007], [4.84, 5.424, 6.086], [1.314, 5.565, 13.503], [10.433, 8.205, 8.485], [3.415, 8.921, 12.282], [6.585, 3.709, 10.128], [7.622, 9.087, 7.764], [9.214, 7.175, 10.575], [4.16, 0.255, 6.636], [5.475, 5.844, 8.66], [8.727, 1.934, 13.326], [4.175, 7.852, 7.242], [10.364, 5.351, 6.874], [8.543, 8.26, 6.711], [1.026, 4.237, 7.017], [3.398, 7.314, 12.392], [6.995, 7.867, 14.344], [4.233, 2.712, 5.492], [6.623, 1.16, 10.947], [5.255, 3.833, 6.107], [0.68, 5.612, 18.64], [6.705, 0.49, 24.202], [7.026, 2.258, 20.05], [6.708, 3.989, 24.211], [1.453, 0.488, 24.202], [8.613, 5.826, 18.461], [2.749, 9.23, 23.833], [0.587, 7.497, 16.945], [7.082, 5.791, 20.053], [9.475, 2.238, 22.442], [8.149, 0.459, 20.336], [0.68, 9.547, 18.53], [8.596, 2.192, 18.542], [9.146, 7.49, 24.254], [6.753, 5.736, 22.25], [4.36, 3.992, 18.86], [5.632, 3.965, 20.542], [6.75, 9.24, 22.244], [1.864, 5.729, 20.228], [2.913, 0.464, 20.437], [3.233, 5.753, 18.679], [8.185, 7.518, 20.232], [6.754, 2.246, 22.248], [5.72, 2.216, 18.505], [9.696, 4.014, 18.782], [1.501, 5.734, 22.25], [2.752, 2.234, 23.836], [6.705, 7.491, 24.203], [7.069, 9.199, 20.072], [10.12, 4.153, 16.8], [8.001, 9.236, 23.828], [4.221, 9.232, 22.442], [0.087, 0.488, 22.728], [8.002, 2.236, 23.832], [5.708, 9.224, 18.546], [8.002, 5.736, 23.835], [2.75, 5.731, 23.837], [0.087, 7.486, 22.729], [3.895, 7.484, 24.26], [4.335, 0.465, 18.907], [3.9, 3.982, 24.262], [3.303, 7.487, 16.828], [5.336, 7.484, 22.732], [2.95, 7.493, 20.404], [4.224, 5.734, 22.449], [9.659, 0.499, 18.984], [1.453, 7.483, 24.205], [0.09, 3.987, 22.732], [2.934, 4.001, 20.408], [1.823, 9.248, 20.204], [9.146, 0.484, 24.253], [9.473, 9.238, 22.436], [8.131, 4.029, 20.184], [3.894, 0.478, 24.255], [1.504, 2.244, 22.249], [5.73, 5.746, 18.522], [0.36, 3.897, 20.549], [5.639, 7.487, 20.537], [4.358, 7.49, 18.846], [5.341, 3.986, 22.736], [0.93, 10.15, 15.397], [1.791, 2.246, 20.22], [5.628, 0.498, 20.547], [4.226, 2.236, 22.448], [1.5, 9.235, 22.246], [9.149, 3.985, 24.256], [5.335, 0.484, 22.73], [0.384, 7.546, 20.447], [9.836, 7.485, 18.667], [1.457, 3.986, 24.21], [0.351, 0.529, 20.624], [9.474, 5.737, 22.446], [9.742, 8.276, 13.966], [1.998, 9.1, 16.912], [8.63, 9.266, 18.434], [3.332, 3.905, 16.936], [6.624, 10.33, 16.036], [3.204, 9.212, 18.684], [10.236, 5.428, 13.66], [2.065, 0.498, 13.145], [0.692, 2.099, 18.464], [7.084, 5.383, 15.894], [3.347, 0.519, 16.904], [4.042, 3.166, 13.86], [2.292, 2.194, 17.008], [2.062, 5.894, 16.909], [3.265, 2.225, 18.821], [10.408, 3.836, 15.022]]}, "run_times": ["melt and quench of 2 cells with the learned potential PET-MAD, 64 runs (160 atoms): 2,066 to 4,854 s each on 4 vCPUs (AMD EPYC, Intel Xeon).", "r²SCAN relaxation, 127 runs (160 atoms): 124 to 1,353 s each on 16 vCPUs (AMD EPYC, Intel Xeon).", "HSE06 single point, 4 runs (160 atoms): 469 to 1,361 s each on 16 vCPUs (AMD EPYC, Intel Xeon)."]}